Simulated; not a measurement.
{"formula": "SrCu5Ga7", "space_group": "Imm2", "property": "optical response and colour of a metal", "method": {"name": "r²SCAN", "program": "dft", "known_error": "In our tests on 21 metals, its reflectance near 633 nm missed the measured one by 4 percentage points in the median, but by 19 to 28 in copper, TiN and AuAl₂, and in an earlier test by 38 in VN."}, "notes": ["The spectrum is that of independent particles, without local fields or spin–orbit coupling. The free electrons' damping isn't calculated, but taken as 0.1 eV. The transitions between bands are smeared by 0.1 eV, and their lifetimes, which would smooth peaks and dips, are left out.", "A reflectance is a flat surface's at normal incidence, and the colour is that of its mirror reflection in daylight. They and ε are means over polarisations. The film is free-standing and has that mean ε, and the sunlight is AM1.5G. The sphere is far smaller than the wavelength, and a value for a range is a mean over photon energy.", "r²SCAN puts the filled d bands of Cu too high, so any transitions from them begin too low, in a true metal by some tenths of an eV.", "The lowest plasmon is taken as the first energy at which ε₁ rises through zero with an ε₂ under 2, or under 5 if that zero is sharp. The strongest peak of energy loss can lie far higher. Over 8 eV ε₁ often grazes zero, so the plasmon can be many eV wide, and another zero could have counted. Its energy hasn't been tested against measurement."], "values": {"unscreened_plasma_energy_of_free_electrons_eV": 5.34, "least_unscreened_plasma_energy_over_polarisations_eV": 5.18, "polarisation_of_plasmon_and_onset": "none, as they are those of the mean ε", "lowest_plasmon_eV": 14.24, "interband_onset_eV": null, "reflectance_percent": {"450 nm": 68, "550 nm": 71, "633 nm": 71, "650 nm": 71}, "permittivity_at_633_nm": {"ε1": -16, "ε2": 33}, "interband_ε2": {"0.5 eV": 90, "0.75 eV": 55, "1 eV": 54, "1.25 eV": 48, "1.5 eV": 45, "2 eV": 31, "3 eV": 13, "5 eV": 6.9}, "plasmonic_quality_−ε1/ε2_at_633_nm": 0.48, "colour_CIELAB": {"L*": 87, "a*": 0, "b*": 2, "C*": 2}, "sunlight_absorbed_by_an_opaque_piece_percent": 29, "daylight_through_a_10_nm_film_percent": 14, "width_of_hyperbolic_range_eV": 0.0, "absorption_of_a_small_sphere_in_water_um2_per_um3": {"400 to 700 nm": 11, "700 to 1350 nm": 3.0}, "mean_interband_ε2_from_800_to_2500_nm": 55}, "structure": {"cell": {"a": 5.175, "b": 8.82, "c": 8.698}, "sites": [["Sr", "2a", 0, 0, 0], ["Cu", "2b", 0, 0.5, 0.2699], ["Cu", "8e", 0.2476, 0.2505, 0.7491], ["Ga", "2a", 0, 0, 0.3534], ["Ga", "2a", 0, 0, 0.652], ["Ga", "2b", 0, 0.5, 0.735], ["Ga", "4d", 0, 0.2863, 0.4926], ["Ga", "4d", 0, 0.3497, 0.0113]], "relaxed_in": "r²SCAN", "starting_structure": "a calculated one from the Alexandria database"}, "ground_state": {"method": "r²SCAN", "program": "dft", "energy_above_hull_meV_per_atom": 60, "magnetic_order": "none"}, "notes_on_the_results": {"notes": ["The free electrons' plasma energy is 5.34 eV (5.6 along a, 5.3 along b and 5.2 along c). With the transitions between bands, the lowest plasmon lies at 14.24 eV, where the mean ε₁ rises through zero and ε₂, with the free electrons' part, is 0.52.", "The mean ε₂ of the transitions between bands is already over 1 at 0.3 eV, the lowest energy that is looked at, so no onset is given. A clear window, in which it stays under 1 just above the plasmon, is looked for only where the plasmon lies under 5 eV.", "At 633 nm, depending on the polarisation, it reflects 75% along a, 68% along b and 69% along c, a contrast of 6 points by the unrounded values.", "The absorption of a small sphere of it in water has no strong, clear peak between 0.5 and 5 eV, but rises to 73 μm² per μm³ by 5 eV. The sphere's plasmon needs ε₁ near −3.5 and a small ε₂."]}, "run_times": {"this_property": ["r²SCAN single point with independent-particle optics (13 atoms, 320 k-points, 80-point k-mesh for the optics, 166 bands, k·p interpolation between the k-points): 2.8 min on 4 vCPUs (AMD EPYC)."]}}